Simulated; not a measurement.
{"formula": "Mn5Si3O12", "space_group": "C2/c", "property": "the elastic constants, and the bulk, shear and Young's moduli, in a hybrid", "method": {"name": "small strains in a hybrid, starting from the crystal as relaxed in r²SCANh", "program": "dft", "run_in": "r²SCANh", "as_run": ["The DFT code strained the relaxed crystal in r²SCANh. Its stresses aren't corrected for its coarse k-mesh, since we make no such correction for a magnetic insulator."], "by_quantity": ["elastic constant C₁₁, elastic constant C₁₂, elastic constant C₁₃, elastic constant C₃₃, elastic constant C₄₄, elastic constant C₆₆: r²SCANh; in the listed cell's axes, as a mean over any domains of the calculated C2/c structure"], "in_general": "The crystal is strained slightly along each independent direction, in the hybrid that relaxed it and its own magnetic order. Each cell's atoms are relaxed on a coarse k-mesh, and r²SCAN's change of stress on a fine one corrects for that, except in a magnetic or correlated insulator, or where a strain nearly closes r²SCAN's gap. The moduli are Hill's means at 0 K. The DFT code relaxes the crystal and each strained cell's atoms, and gives the stresses. Our own scripts combine them and fit the constants."}, "notes": ["The DFT code strained the relaxed crystal in r²SCANh. Its stresses aren't corrected for its coarse k-mesh, since we make no such correction for a magnetic insulator."], "values": {"bulk_modulus_in_GPa": 158, "shear_modulus_in_GPa": 60, "Young's_modulus_in_GPa": 160}, "structure": {"cell": {"a": 11.868, "b": 16.536, "c": 10.228, "beta": 125.17}, "sites": [["Mn", "4a", 0, 0, 0], ["Mn", "4b", 0, 0.5, 0], ["Mn", "4c", 0.25, 0.25, 0], ["Mn", "4d", 0.25, 0.25, 0.5], ["Mn", "4e", 0, 0.123, 0.25], ["Mn", "4e", 0, 0.627, 0.25], ["Mn", "8f", 0.0636, 0.3096, 0.1269], ["Mn", "8f", 0.193, 0.0606, 0.8687], ["Si", "8f", 0.0696, 0.189, 0.6296], ["Si", "8f", 0.1876, 0.4336, 0.3853], ["Si", "8f", 0.2455, 0.1228, 0.2377], ["O", "8f", 0.0161, 0.0968, 0.6214], ["O", "8f", 0.0384, 0.2609, 0.9103], ["O", "8f", 0.0959, 0.4021, 0.6176], ["O", "8f", 0.1008, 0.2038, 0.495], ["O", "8f", 0.1072, 0.4945, 0.9144], ["O", "8f", 0.1338, 0.3424, 0.3907], ["O", "8f", 0.1395, 0.0475, 0.1944], ["O", "8f", 0.1534, 0.0456, 0.4686], ["O", "8f", 0.1544, 0.4315, 0.207], ["O", "8f", 0.1717, 0.1943, 0.2719], ["O", "8f", 0.2068, 0.1923, 0.815], ["O", "8f", 0.2339, 0.3545, 0.9034]], "relaxed_in": "r²SCANh", "starting_structure": "a measured one from the Crystallography Open Database"}, "notes_on_the_results": {"notes": ["Elastic constants in GPa (atoms relaxed under strains of about 1%, x along a and y in the plane of a and b, averaged over magnetic domains): C₁₁ = 230, C₁₂ = 115, C₁₃ = 109, C₂₂ = 250, C₂₃ = 127, C₃₃ = 244, C₄₄ = 60.6, C₅₅ = 55.6, C₆₆ = 61.2, C₁₅ = 3.9, C₂₅ = −1.6, C₃₅ = −4.3, C₄₆ = −2.3.", "A polycrystal, by Hill's mean: bulk modulus 158 GPa, shear modulus 60.2 GPa, Young's modulus 160 GPa, Poisson's ratio 0.33."]}, "run_times": {"this_calculation": ["r²SCANh relaxation in a fixed cell for the elastic constants, 13 runs (80 atoms, 8 k-points, spin-polarised): from 2.1 min (2 steps) to 5.8 min (6 steps) on 32 vCPUs, summing to 52 min."]}}